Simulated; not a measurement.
{"formula": "PdSnS", "space_group": "P2_13", "property": "band gap", "method": {"name": "HSE06, without phonons or spin–orbit coupling, but for the values that name the coupling", "program": "dft", "known_error": "In our tests on nine compounds of Pd, Pt or Ir without moments, none an oxide, fluoride or chloride, HSE06 missed the measured gap by 0.3 eV on average, either way."}, "notes": ["HSE06's band edges were sought on its k-mesh, at points where the ground state's bands lie at or near their edges, and where its own levels pointed to a narrower gap. So a place that symmetry doesn't fix is usually taken from those bands, and is only rough.", "The change that spin–orbit coupling makes to the gap is from HSE06 made self-consistent with it.", "Coordinates of k are in the reciprocal axes of the conventional cell."], "caution": "The crystal's structure or ground state is in some doubt; see the notes after the results.", "values": {"band_gap_eV": 0.34, "gap_type": "indirect", "valence_top_at": "near k = (0.39, 0, 0.33)", "conduction_bottom_at": "near k = (0.14, 0, 0)", "least_direct_gap_eV": 0.69, "least_direct_gap_at": "near k = (0.2, 0.04, 0)", "band_gap_with_spin_orbit_eV": 0.31, "least_direct_gap_with_spin_orbit_eV": 0.68}, "structure": {"cell": {"a": 6.172}, "sites": [["Pd", "4a", 0.0109, 0.0109, 0.0109], ["Sn", "4a", 0.3845, 0.3845, 0.3845], ["S", "4a", 0.6215, 0.6215, 0.6215]], "relaxed_in": "r²SCAN", "starting_structure": "a calculated one, made by putting other elements into a structure from the Materials Project or the Crystallography Open Database and relaxing it with the learned potential PET-OMat"}, "ground_state": {"method": "r²SCAN", "program": "dft", "energy_above_hull_meV_per_atom": 0, "band_gap_eV": 0.21, "band_gap_with_spin_orbit_eV": 0.18, "magnetic_order": "none"}, "notes_on_the_results": {"notes": ["The remaining notes are on the crystal's structure and ground state.", "Learned potentials relaxed some other structures of this formula and put them higher, and DFT didn't calculate them, so one may still be lower."]}, "run_times": {"this_property": ["HSE06 single point with band energies, 4 runs (12 atoms): from 18 s (3×3×3 k-mesh, bands at 3 k-points) to 1.7 min (54 k-points, bands at 7 k-points) on 16 vCPUs, summing to 3.1 min.", "HSE06 single point (12 atoms, 54 k-points): 29 s on 16 vCPUs (AMD EPYC).", "HSE06+SOC single point with band energies (12 atoms, 3×3×3 k-mesh, bands at 3 k-points): 2.1 min on 32 vCPUs (Intel Xeon).", "Together these used 2.1 vCPU-hours."]}}